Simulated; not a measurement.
{"formula": "CaVP4O12", "space_group": "C2/c", "property": "orbital make-up of the electronic states", "method": {"name": "r²SCAN+U (U = 1 eV on V), with Löwdin's projections of the states", "program": "our DFT code", "known_error": "In our tests on eleven compounds of Cr to Ni, VASP's U, which acts on other orbitals than our DFT code's, gave the d states 1 to 9 points more of the valence edge, in one made the lowest empty state another band's, and moved the d states' centre up by up to 0.4 eV and the anion's p down by up to 0.6 in the five where those were compared, while another choice of orbitals often changes a share by 10 to 60% of itself."}, "notes": ["Our DFT code projects the states on free atoms' orbitals, made orthogonal by Löwdin's method, and our own script averages over energy, so counts and shares are approximate.", "A shell's centre is the mean energy of the middle 80% of its filled states, over all its element's atoms, and its marks are the means around their 10% and 90% points. Its count includes its share of the bonds, so a formally empty shell has one too.", "Energies are from the valence-band top, and states are counted down to −12 eV. A shell may have gaps between its marks, so its centre is a mean and needn't be a level. Weight in a distant band can pull a mark far out, and the centre too.", "The U lowers the filled states of the shell that it acts on and raises the empty ones, so these figures depend on its size.", "The shares of the highest filled and the lowest empty state are means over any states that are degenerate with them. Those within 0.3 eV can differ, since a flatter band nearby can outweigh that state.", "The empty d shell of Ca is projected on for the shares, and not for the counts.", "The d shell of Ca is wide enough to take in part of the neighbours' states, so its weight in the filled states can be too high.", "The remaining notes are on the crystal's structure and ground state.", "In our tests on oxides, the gap in r²SCAN with a U missed measured ones by 0.5 eV on average, and was about as often too wide as too narrow.", "r²SCAN+U can choose the wrong magnetic order, or give one to a crystal that really has none."], "caution": "Some of these results are doubtful; see the notes after them.", "structure": {"cell": {"a": 12.286, "b": 8.726, "c": 10.083, "beta": 118.83}, "sites": [["Ca", "4e", 0, 0.5491, 0.25], ["V", "4c", 0.25, 0.25, 0], ["P", "8f", 0.0045, 0.2214, 0.4721], ["P", "8f", 0.1908, 0.0034, 0.6947], ["O", "8f", 0.0379, 0.3607, 0.4178], ["O", "8f", 0.0534, 0.2394, 0.9265], ["O", "8f", 0.0841, 0.1164, 0.1703], ["O", "8f", 0.1256, 0.1168, 0.5534], ["O", "8f", 0.2119, 0.4198, 0.8276], ["O", "8f", 0.2311, 0.0834, 0.8393]], "relaxed_in": "r²SCAN+U (U = 1 eV on V)", "starting_structure": "a calculated one from the Materials Project"}, "values": {"filled_shells": {"V 3d": {"electrons_per_atom": 3.4, "centre_eV": -0.87, "lower_mark_eV": -6.3, "upper_mark_eV": -0.1}, "P 3p": {"electrons_per_atom": 0.9, "centre_eV": -8.07, "lower_mark_eV": -11.0, "upper_mark_eV": -5.0}, "O 2p": {"electrons_per_atom": 4.7, "centre_eV": -5.98, "lower_mark_eV": -9.0, "upper_mark_eV": -3.9}}, "shares_within_0.3_eV_of_the_valence_band_top_percent": {"V 3d": 89, "O 2p": 8, "P 3p": 1, "the rest": 1}, "shares_within_0.3_eV_of_the_conduction_band_bottom_percent": {"O 2p": 4, "P 3p": 1, "V 3d": 1, "the rest": 93}, "shares_of_the_highest_filled_state_percent": {"V 3d": 89, "O 2p": 10, "the rest": 1}, "shares_of_the_lowest_empty_state_percent": {"O 2p": 3, "P 3p": 1, "the rest": 96}, "other_spins_edge_below_the_valence_band_top_eV": 3.57, "other_spins_edge_above_the_conduction_band_bottom_eV": 0.11, "top_and_bottom_have_opposite_spins": false}, "ground_state": {"method": "r²SCAN+U", "program": "our DFT code", "energy_above_hull_meV_per_atom": 10, "magnetic_order": "ferromagnetic", "kind_of_order_is_decided_in_this_method": false}, "notes_on_the_results": {"notes": ["What a shell has below the lowest energy that is counted, as in the 2s bands of N, O and F, is left out, so its count can be short. That limit may run through a band here, so the marks and centres of P 3p may depend on it.", "The rest of the states lies in shells that aren't named, such as most elements' outer s, or in no orbital, as between the atoms. At the conduction-band bottom it is so large that the named shells are a poor description. Most metals' empty p shells aren't projected on, so their neighbours' counts and shares take in part of that weight.", "The remaining notes are on the crystal's structure and ground state.", "The magnetic order is undecided, since the lowest states are too close to rank with confidence.", "The gap depends on the order: in r²SCAN+U and on the same k-points, another state, with opposed spins and no net moment, has a gap that is 0.15 eV wider."]}, "run_times": {"this_property": ["Our DFT code, r²SCAN+U single point with density of states, 2 runs (36 atoms, 4×4×4 k-mesh, 9×9×9 k-mesh for the density of states, spin-polarised): 4.0 to 4.2 min each on 16 vCPUs (AMD EPYC).", "Of these, the runs added for the analysis of the shells (methods run: r²SCAN+U) used 64 vCPU-minutes.", "Of these, the runs added for the analysis of the band edges (methods run: r²SCAN+U) used 68 vCPU-minutes.", "A calculation may also rest on runs that weren't added for it."]}}